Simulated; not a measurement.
{"formula": "Pt2HfSn", "space_group": "Cmcm", "property": "Mössbauer parameters", "of": {"nucleus": "119Sn"}, "method": {"name": "r²SCAN", "program": "dft", "known_error": "In our tests its isomer shifts missed 27 measured ones by 0.12 mm/s on average, and its splittings were typically a quarter off, and too large for tin(II)."}, "notes": ["The parameters are for atoms at rest. Velocities are for the γ ray of 23.87 keV. The splitting has the sign of eQVzz, for the excited level's tabulated quadrupole moment Q of −132 mb (Stone, IAEA, INDC(NDS)-0833, 2021).", "The isomer shift is against CaSnO₃ or SnO₂, from the density at the nucleus by a straight line that is fitted to the measured shifts of 27 sites. How well it ranks similar crystals hasn't been tested.", "Spin–orbit coupling is left out, which can move the gradients at and beside Pt, Hf and Sn. In our tests it moved some heavy elements' by next to nothing, and Bi's in Bi₂Se₃ by over half."], "structure": {"cell": {"a": 3.37, "b": 12.854, "c": 6.958}, "sites": [["Pt", "8f", 0, 0.1082, 0.0416], ["Hf", "4c", 0, 0.4743, 0.25], ["Sn", "4c", 0, 0.7432, 0.25]], "relaxed_in": "r²SCAN", "starting_structure": "a calculated one from the Alexandria database"}, "values": {"sites": {"Sn": {"isomer_shift_mm_per_s": 1.77, "quadrupole_splitting_mm_per_s": -1.08, "Vzz_1e21_V_per_m2": 11.8, "asymmetry": 0.77, "Vzz_axis": "along a"}}}, "ground_state": {"method": "r²SCAN", "program": "dft", "energy_above_hull_meV_per_atom": 119, "magnetic_order": "none"}, "notes_on_the_results": {"notes": ["By Löwdin's projections, Sn's valence shell holds 1.48 s and 2.79 p electrons, of which the p orbital along the axis of Vzz holds 0.81 electrons, and the two across it 0.99 each on average. These counts move charge from anions to cations, so they compare only between sites with like neighbours, and to about 0.03 electron. In our tests an imbalance of under 0.2 electron followed the gradient poorly. In a few test crystals an s electron was worth about +3.6 mm/s of shift, and a p electron −0.4."]}, "run_times": {"this_property": ["r²SCAN single point with electric field gradients, 2 runs (8 atoms): 16 s (2,700 k-points) and 26 s (1,260 k-points) on 16 vCPUs.", "r²SCAN single point (8 atoms, 600 k-points): 62 s on 4 vCPUs (Intel Xeon).", "Together these used 15 vCPU-minutes."]}}